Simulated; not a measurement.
{"formula": "C10H11N3O2S", "space_group": "Cc", "property": "orbital make-up of the electronic states", "method": {"name": "r²SCAN+rVV10, with Löwdin's projections of the states", "program": "our DFT code", "known_error": "In our tests on 61 crystals, our DFT code and VASP agreed within 0.05 eV on a centre and 1 point on a share nine times in ten, but another choice of orbitals often changes a share by 10 to 60% of itself, and typically moves a centre by 0.1 eV, or by 0.3 for an early metal's d and 0.7 for a metal's p."}, "notes": ["Our DFT code projects the states on free atoms' orbitals, made orthogonal by Löwdin's method, and our own script averages over energy, so counts and shares are approximate.", "A shell's centre is the mean energy of the middle 80% of its filled states, over all its element's atoms, and its marks are the means around their 10% and 90% points. Its count includes its share of the bonds, so a formally empty shell has one too.", "Energies are from the valence-band top, and states are counted down to −12 eV. A shell may have gaps between its marks, so its centre is a mean and needn't be a level. Weight in a distant band can pull a mark far out, and the centre too.", "The shares of the highest filled and the lowest empty state are means over any states that are degenerate with them. Those within 0.3 eV can differ, since a flatter band nearby can outweigh that state.", "The rest of the states lies in shells that aren't named, such as most elements' outer s, or in no orbital, as between the atoms.", "The remaining notes are on the crystal's structure and ground state.", "In a crystal of molecules, the gap in r²SCAN+rVV10 was typically 35 to 45% narrower than by G₀W₀ in our tests."], "caution": "Some of these results are doubtful; see the notes after them.", "values": {"filled_shells": {"C 2p": {"electrons_per_atom": 2.7, "centre_eV": -5.41, "lower_mark_eV": -9.6, "upper_mark_eV": -1.5}, "H 1s": {"electrons_per_atom": 0.6, "centre_eV": -6.2, "lower_mark_eV": -9.8, "upper_mark_eV": -3.2}, "O 2p": {"electrons_per_atom": 4.7, "centre_eV": -3.65, "lower_mark_eV": -7.3, "upper_mark_eV": -1.2}, "N 2p": {"electrons_per_atom": 3.6, "centre_eV": -5.4, "lower_mark_eV": -10.2, "upper_mark_eV": -1.0}, "S 3p": {"electrons_per_atom": 3.9, "centre_eV": -2.82, "lower_mark_eV": -6.7, "upper_mark_eV": -0.1}}, "shares_within_0.3_eV_of_the_valence_band_top_percent": {"S 3p": 43, "C 2p": 40, "N 2p": 7, "O 2p": 5, "H 1s": 2, "the rest": 2}, "shares_within_0.3_eV_of_the_conduction_band_bottom_percent": {"C 2p": 66, "O 2p": 12, "S 3p": 10, "H 1s": 2, "N 2p": 1, "the rest": 9}, "shares_of_the_highest_filled_state_percent": {"S 3p": 40, "C 2p": 40, "N 2p": 9, "O 2p": 6, "H 1s": 3, "the rest": 2}, "shares_of_the_lowest_empty_state_percent": {"C 2p": 66, "O 2p": 12, "S 3p": 9, "H 1s": 3, "N 2p": 1, "the rest": 9}}, "structure": {"cell": {"a": 14.913, "b": 7.372, "c": 9.557, "beta": 97.43}, "sites": [["C", "4a", 0, 0.0065, 0], ["C", "4a", 0.0083, 0.1266, 0.384], ["C", "4a", 0.0382, 0.4675, 0.8196], ["C", "4a", 0.2324, 0.1545, 0.1071], ["C", "4a", 0.2649, 0.0112, 0.0335], ["C", "4a", 0.2713, 0.3249, 0.1005], ["C", "4a", 0.3364, 0.0373, 0.9558], ["C", "4a", 0.3419, 0.3532, 0.0206], ["C", "4a", 0.3762, 0.2077, 0.9481], ["C", "4a", 0.4644, 0.0998, 0.7613], ["H", "4a", 0.0273, 0.0524, 0.6015], ["H", "4a", 0.0389, 0.1277, 0.9827], ["H", "4a", 0.069, 0.4312, 0.6188], ["H", "4a", 0.1289, 0.1426, 0.7824], ["H", "4a", 0.19, 0.3151, 0.8418], ["H", "4a", 0.1779, 0.1352, 0.17], ["H", "4a", 0.2357, 0.1229, 0.5394], ["H", "4a", 0.247, 0.4392, 0.1564], ["H", "4a", 0.3617, 0.0778, 0.4028], ["H", "4a", 0.4022, 0.026, 0.7266], ["H", "4a", 0.4843, 0.1686, 0.6694], ["O", "4a", 0.0577, 0.438, 0.9471], ["O", "4a", 0.07, 0.1149, 0.3107], ["N", "4a", 0.0784, 0.3834, 0.7199], ["N", "4a", 0.1525, 0.2654, 0.7535], ["N", "4a", 0.447, 0.2345, 0.8652], ["S", "4a", 0.3843, 0.4274, 0.5055]], "relaxed_in": "r²SCAN+rVV10", "starting_structure": "a measured one from the Crystallography Open Database"}, "ground_state": {"method": "r²SCAN+rVV10", "program": "our DFT code", "energy_above_hull_meV_per_atom": 223, "magnetic_order": "none"}, "notes_on_the_results": {"notes": ["What a shell has below the lowest energy that is counted, as in the 2s bands of N, O and F, is left out, so its count can be short. That limit may run through a band here, so the marks and centres of N 2p may depend on it.", "The remaining notes are on the crystal's structure and ground state.", "Its volume ends 6% smaller than in the measured structure from which it began. The calculation leaves out thermal and zero-point expansion."]}, "run_times": {"this_property": ["Our DFT code, r²SCAN+rVV10 single point with density of states (54 atoms, 48 k-points, 486-point k-mesh for the density of states): 3.6 min on 16 vCPUs (Intel Xeon)."]}}